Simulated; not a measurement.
{"formula": "Zn2SnSiN4", "space_group": "Pmn2_1", "property": "phonon spectrum", "method": {"name": "harmonic phonons by finite displacements in r²SCAN", "program": "The DFT code for the forces and phonopy 4.13 for the interpolation, with our own scripts for the force constants and sums", "known_error": "In our tests of r²SCAN on insulators without moments, the highest optical frequency at Γ, without any longitudinal shift, was typically 1.3% from the measured one (91 crystals) and the entropy at 298 K 1.2% (62), with nine in ten within about 6 and 4%, but one soft polar mode was 30% too low."}, "notes": ["The force constants are from frozen waves at 8 distinct wavevectors, on a superlattice that is at least 10 Å across.", "The LO–TO splitting is from Born charges and ε∞ found by perturbation theory with r²SCAN.", "The optical frequencies at Γ are without the shift of the longitudinal modes.", "The sums over the modes are given whether or not the crystal survives to each temperature, and leave out anharmonicity and thermal expansion.", "An instability between the calculated wavevectors could be missed, as could a weak one to a uniform strain.", "The Debye temperature is that of a Debye spectrum with the same mean frequency, and can lie far from the usual one, which rests on the sound waves.", "The dispersion's lines are in the reciprocal axes of the conventional cell, and run from Γ up to the wave that doubles the primitive cell. A point with * is interpolated, which is least sure for the lowest branches, and can make a real mode imaginary. At ζ = 0 the longitudinal modes have their shift for that direction.", "Wavevectors q are in the reciprocal axes of the conventional cell.", "The values leave out spin–orbit coupling.", "The remaining notes are on the crystal's structure and ground state.", "The gap in r²SCAN is typically 20 to 30% too narrow, by our tests."], "structure": {"cell": {"a": 6.348, "b": 5.623, "c": 5.256}, "sites": [["Zn", "4b", 0.2486, 0.1654, 0], ["Sn", "2a", 0, 0.347, 0.5001], ["Si", "2a", 0, 0.6733, 0.0013], ["N", "2a", 0, 0.3771, 0.8934], ["N", "2a", 0, 0.6765, 0.3331], ["N", "4b", 0.2246, 0.8224, 0.8881]], "relaxed_in": "r²SCAN", "starting_structure": "a calculated one from the Alexandria database"}, "values": {"has_imaginary_modes": false, "highest_frequency_cm-1": 893, "optical_frequencies_at_gamma_cm-1": [119, 120, 122, 141, 154, 154, 172, 175, 190, 193, 193, 198, 202, 213, 224, 341, 346, 358, 359, 376, 399, 419, 499, 502, 506, 506, 512, 563, 565, 579, 584, 592, 603, 614, 616, 639, 654, 766, 776, 780, 792, 792, 813, 816, 832], "highest_longitudinal_frequency_at_gamma_cm-1": 893, "frequencies_at_zone_boundary_cm-1": {"q = (0, 1/2, 0)": [83, 85, 94, 115, 116, 136, 139, 148, 154, 163, 168, 181, 191, 195, 201, 204, 213, 218, 349, 357, 366, 367, 375, 391, 426, 471, 495, 497, 517, 543, 543, 555, 586, 590, 594, 607, 612, 620, 663, 672, 767, 780, 782, 795, 807, 816, 819, 869], "q = (1/2, 0, 0)": [92, 92, 96, 96, 152, 152, 158, 158, 164, 164, 167, 167, 194, 194, 199, 199, 223, 223, 351, 351, 364, 364, 372, 372, 474, 474, 511, 511, 526, 526, 542, 542, 585, 585, 608, 608, 625, 625, 649, 649, 777, 777, 787, 787, 817, 817, 856, 856], "q = (0, 0, 1/2)": [94, 94, 97, 97, 126, 126, 134, 134, 158, 158, 169, 169, 191, 191, 205, 205, 222, 222, 361, 361, 375, 375, 378, 378, 452, 452, 497, 497, 509, 509, 570, 570, 601, 601, 604, 604, 629, 629, 641, 641, 771, 771, 785, 785, 808, 808, 861, 861], "q = (1/2, 1/2, 0)": [112, 112, 118, 118, 131, 131, 141, 141, 166, 166, 177, 177, 200, 200, 210, 210, 221, 221, 345, 345, 366, 366, 376, 376, 459, 459, 498, 498, 534, 534, 542, 542, 596, 596, 609, 609, 614, 614, 654, 654, 780, 780, 796, 796, 815, 815, 842, 842], "q = (0, 1/2, 1/2)": [115, 115, 122, 122, 129, 129, 142, 142, 149, 149, 170, 170, 182, 182, 187, 187, 234, 234, 359, 359, 375, 375, 388, 388, 447, 447, 513, 513, 513, 513, 536, 536, 598, 598, 609, 609, 619, 619, 659, 659, 773, 773, 795, 795, 814, 814, 845, 845], "q = (1/2, 0, 1/2)": [117, 117, 120, 120, 137, 137, 148, 148, 155, 155, 165, 165, 192, 192, 212, 212, 227, 227, 362, 362, 367, 367, 377, 377, 460, 460, 495, 495, 525, 525, 550, 550, 594, 594, 618, 618, 633, 633, 635, 635, 778, 778, 779, 779, 828, 828, 851, 851], "q = (1/2, 1/2, 1/2)": [122, 122, 126, 126, 141, 141, 149, 149, 155, 155, 179, 179, 184, 184, 189, 189, 248, 248, 357, 357, 369, 369, 386, 386, 461, 461, 505, 505, 510, 510, 542, 542, 580, 580, 615, 615, 632, 632, 654, 654, 782, 782, 796, 796, 817, 817, 841, 841]}, "dispersion_cm-1": {"(ζ, 0, 0)": {"ζ = 0": [0, 0, 0, 119, 120, 122, 141, 154, 154, 172, 175, 190, 193, 193, 198, 202, 213, 224, 341, 346, 359, 376, 399, 399, 419, 502, 504, 506, 512, 516, 563, 565, 584, 592, 603, 610, 614, 616, 639, 654, 776, 780, 792, 792, 813, 816, 832, 866], "ζ = 1/4*": [48, 50, 92, 121, 124, 136, 152, 153, 157, 168, 179, 182, 189, 192, 197, 199, 216, 226, 344, 351, 358, 370, 388, 388, 441, 494, 508, 510, 514, 522, 554, 555, 582, 591, 601, 614, 619, 621, 642, 654, 777, 777, 790, 790, 816, 818, 839, 865], "ζ = 1/2": [92, 92, 96, 96, 152, 152, 158, 158, 164, 164, 167, 167, 194, 194, 199, 199, 223, 223, 351, 351, 364, 364, 372, 372, 474, 474, 511, 511, 526, 526, 542, 542, 585, 585, 608, 608, 625, 625, 649, 649, 777, 777, 787, 787, 817, 817, 856, 856]}, "(0, ζ, 0)": {"ζ = 0": [0, 0, 0, 119, 120, 122, 141, 154, 154, 172, 175, 190, 193, 193, 198, 202, 213, 224, 346, 358, 359, 376, 377, 399, 419, 499, 502, 506, 506, 516, 563, 565, 579, 584, 600, 603, 616, 629, 654, 680, 766, 776, 780, 792, 805, 816, 820, 879], "ζ = 1/4*": [51, 53, 101, 111, 127, 129, 134, 145, 155, 166, 167, 182, 186, 188, 192, 209, 221, 226, 351, 354, 362, 370, 384, 390, 422, 483, 498, 499, 522, 531, 538, 568, 583, 586, 598, 603, 619, 622, 659, 676, 766, 779, 780, 794, 805, 816, 819, 874], "ζ = 1/2": [83, 85, 94, 115, 116, 136, 139, 148, 154, 163, 168, 181, 191, 195, 201, 204, 213, 218, 349, 357, 366, 367, 375, 391, 426, 471, 495, 497, 517, 543, 543, 555, 586, 590, 594, 607, 612, 620, 663, 672, 767, 780, 782, 795, 807, 816, 819, 869]}, "(0, 0, ζ)": {"ζ = 0": [0, 0, 0, 119, 120, 122, 141, 154, 154, 172, 175, 190, 193, 193, 198, 202, 213, 224, 341, 358, 358, 376, 387, 399, 419, 499, 502, 506, 512, 515, 563, 565, 579, 592, 603, 614, 616, 639, 643, 654, 766, 780, 780, 792, 792, 813, 832, 893], "ζ = 1/4*": [56, 56, 111, 115, 118, 126, 128, 149, 151, 161, 168, 172, 190, 192, 194, 204, 209, 240, 349, 362, 365, 378, 383, 389, 427, 485, 499, 500, 510, 512, 566, 567, 587, 596, 605, 612, 617, 641, 641, 646, 767, 777, 782, 789, 797, 815, 839, 884], "ζ = 1/2": [94, 94, 97, 97, 126, 126, 134, 134, 158, 158, 169, 169, 191, 191, 205, 205, 222, 222, 361, 361, 375, 375, 378, 378, 452, 452, 497, 497, 509, 509, 570, 570, 601, 601, 604, 604, 629, 629, 641, 641, 771, 771, 785, 785, 808, 808, 861, 861]}}, "density_of_states": {"bin_width_cm-1": 50, "percent_of_modes": [0, 2, 13, 16, 6, 0, 1, 12, 1, 5, 9, 6, 9, 3, 0, 8, 7, 2]}, "mean_frequency_cm-1": 428, "mean_frequency_by_element_cm-1": {"Zn": 187, "Sn": 190, "Si": 513, "N": 587}, "debye_temperature_of_the_mean_frequency_K": 821, "widest_gap_cm-1": 93, "branch_groups": [{"branches": 18, "range_cm-1": [0, 248], "kinetic_energy_percent": {"Zn": 61, "Sn": 29}}, {"branches": 6, "range_cm-1": [341, 399], "kinetic_energy_percent": {"Si": 45, "N": 38, "Zn": 11}}, {"branches": 8, "range_cm-1": [419, 571], "kinetic_energy_percent": {"N": 89}}, {"branches": 8, "range_cm-1": [578, 680], "kinetic_energy_percent": {"N": 90}}, {"branches": 8, "range_cm-1": [766, 893], "kinetic_energy_percent": {"N": 77, "Si": 22}}], "zero_point_energy_meV_per_atom": 79.6, "vibrational_free_energy_meV_per_atom": {"50 K": 79, "100 K": 78, "200 K": 71, "298 K": 57, "600 K": -20, "1000 K": -174}, "vibrational_entropy_J_per_K_mol_atoms": {"50 K": 0.9, "100 K": 4.0, "200 K": 10.7, "298 K": 16.8, "600 K": 30.9, "1000 K": 42.8}, "isochoric_heat_capacity_J_per_K_mol_atoms": {"50 K": 2.4, "100 K": 6.8, "200 K": 13.1, "298 K": 17.3, "600 K": 22.4, "1000 K": 23.9}, "isochoric_specific_heat_at_298_K_J_per_g_K": 0.415, "mean_on_site_force_constant_N_per_m": {"Zn": 163, "Sn": 365, "Si": 515, "N": 309}, "rms_displacement_along_one_axis_at_298_K_Å": {"Zn": 0.07, "Sn": 0.059, "Si": 0.055, "N": 0.065}, "rms_displacement_along_one_axis_at_0_K_Å": {"Zn": 0.04, "Sn": 0.031, "Si": 0.039, "N": 0.05}, "rms_displacement_by_axis_at_298_K_Å": {"Zn": {"a": 0.073, "b": 0.067, "c": 0.071}, "Sn": {"a": 0.058, "b": 0.06, "c": 0.06}, "Si": {"a": 0.055, "b": 0.056, "c": 0.056}, "N": {"a": 0.066, "b": 0.065, "c": 0.065}}}, "ground_state": {"method": "r²SCAN", "program": "dft", "energy_above_hull_meV_per_atom": 21, "magnetic_order": "none"}, "notes_on_the_results": {"notes": ["The zone's boundary is listed only where a wave doubles the cell. The softest mode there has 46% of its kinetic energy on Sn, 32% on Zn and 14% on N, and moves the atoms mostly along a. Sn moves furthest."]}, "run_times": {"this_property": ["r²SCAN single point (16 atoms, 128 k-points): 30 s on 4 vCPUs (AMD EPYC).", "r²SCAN single point, 118 runs: from 9 s (16 atoms, 128 k-points) to 32 s (32 atoms, 64 k-points) on 16 vCPUs (AMD EPYC), summing to 39 min.", "r²SCAN DFPT permittivity and Born charges with their ground state (16 atoms, 96 k-points, further k-points of its own for the field's response): 44 s on 16 vCPUs (AMD EPYC).", "phonopy, phonon spectrum and thermal properties from given force constants (16 atoms): 5 s on 4 vCPUs (AMD EPYC).", "phonopy, phonon density of states from given force constants (16 atoms): 3 s on 4 vCPUs (AMD EPYC).", "phonopy, phonon dispersion from given force constants (16 atoms): 2 s on 4 vCPUs (AMD EPYC).", "Together these used 11 vCPU-hours."]}}